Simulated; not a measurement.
{"formula": "Y6Rh5Au", "space_group": "Cmmm", "property": "Bader charges", "method": {"name": "r²SCAN, with Bader's analysis of the density", "program": "our DFT code", "known_error": "In our tests on over 100 crystals, our DFT code's and VASP's mean charges of an element differed by 0.01 e in the median, and by about 0.3 e at most, in perchlorates, where our DFT code's match a calculation with all the electrons."}, "notes": ["A Bader charge is not an oxidation state: in a salt it's usually smaller, and in an alloy it also counts how the atoms share the space.", "Our own script averages the atoms' charges, and gives any maximum of the density on a bond between two like atoms of a non-metal or metalloid to those atoms.", "Electrons between the atoms, as in an electride, count as an atom's unless the density has a maximum there.", "The values leave out spin–orbit coupling."], "values": {"mean_charges_e": {"Y": 1.63, "Rh": -1.64, "Au": -1.58}, "mean_basin_volumes_Å3": {"Y": 14.7, "Rh": 25.9, "Au": 27.4}}, "structure": {"cell": {"a": 4.878, "b": 14.622, "c": 6.883}, "sites": [["Y", "4k", 0, 0, 0.2433], ["Y", "8n", 0, 0.3306, 0.2475], ["Rh", "2b", 0.5, 0, 0], ["Rh", "4i", 0, 0.1664, 0], ["Rh", "4j", 0, 0.1674, 0.5], ["Au", "2c", 0.5, 0, 0.5]], "relaxed_in": "r²SCAN", "starting_structure": "a calculated one from the Alexandria database"}, "ground_state": {"method": "r²SCAN", "program": "our DFT code", "energy_above_hull_meV_per_atom": 20, "magnetic_order": "none"}, "run_times": {"this_property": ["Our DFT code, r²SCAN single point with Bader charges (12 atoms, 360 k-points): 15 s on 16 vCPUs (AMD EPYC)."]}}